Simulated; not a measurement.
{"formula": "LiGaSe2", "space_group": "Pna2_1", "property": "an insulator's quasiparticle gap, as photoemission measures it", "method": {"name": "G₀W₀, starting from the crystal as relaxed in r²SCAN", "program": "dft", "settings": {"start": "r²SCAN"}, "as_run": ["G₀W₀ from r²SCAN, by the DFT code, on the structure that r²SCAN relaxed in the DFT code, with the screening's full dependence on frequency and without spin–orbit coupling or phonons."], "by_quantity": ["band gap, least direct gap: G₀W₀ from r²SCAN"], "in_general": "One step of many-body perturbation theory corrects a starting functional's band edges for screened exchange and correlation. Excitons, phonons and spin–orbit coupling, which usually lower absorption edges, are left out. Started from r²SCAN it averaged 0.1 eV above 24 simple solids' measured gaps, and started from HSE06 0.3, scattering by 0.2. From r²SCAN, shallow filled d levels left gaps too narrow, by 1.4 eV in CuCl and 0.5 in ZnO, probably partly because our basis is incomplete. The DFT code calculates the quasiparticle levels. Our own scripts extrapolate them in plane waves and k-points, interpolate the corrections onto the crystal's denser bands, and for heavy atoms may estimate spin–orbit coupling from its effect in r²SCAN."}, "notes": ["G₀W₀ from r²SCAN, by the DFT code, on the structure that r²SCAN relaxed in the DFT code, with the screening's full dependence on frequency and without spin–orbit coupling or phonons."], "values": {"band_gap_by_G₀W₀_from_r²SCAN_in_eV": 3.78, "least_direct_gap_by_G₀W₀_from_r²SCAN_in_eV": 3.78, "excess_of_the_least_direct_gap_over_the_band_gap_by_G₀W₀_from_r²SCAN_in_eV": 0}, "structure": {"cell": {"a": 6.878, "b": 8.278, "c": 6.591}, "sites": [["Li", "4a", 0.0875, 0.1218, 0], ["Ga", "4a", 0.0729, 0.626, 0.0032], ["Se", "4a", 0.0662, 0.6184, 0.3704], ["Se", "4a", 0.0937, 0.1346, 0.3871]], "relaxed_in": "r²SCAN", "starting_structure": "a measured one from the Crystallography Open Database"}, "notes_on_the_results": {"notes": ["Band gap by G₀W₀: 3.78 eV, direct, at Γ.", "In r²SCAN, G₀W₀'s two edge states lie 2.73 eV apart. With bare exact exchange in place of r²SCAN's exchange and correlation they would lie 8.9 eV apart, so screening takes back 5.1 eV. The quasiparticles' weights Z are 0.78 at the top and 0.80 at the bottom.", "Convergence: 16 k-points, with the screening and the empty bands cut off at 100 eV, give an unconverged 3.77 eV. Extrapolating the mesh, from 8 and 16 points, changes that by +0.01 eV. Extrapolating the basis, by runs with harder PAW files and cutoffs of up to 260 eV on a coarser mesh, and by a remainder that is fitted to higher cutoffs in small cells, changes it by 0.00 eV. The numerical error is about ±0.06 eV, mostly from the basis.", "Spin–orbit coupling narrows r²SCAN's gap by 0.10 eV, and with its effect on each edge G₀W₀ would give about 3.68 eV."], "on_the_method": {"caveats": ["The numerical error is about ±0.06 eV, mostly from the basis."], "uncertainty_of_the_calculation": {"band gap": "0.06 eV"}}}, "run_times": {"this_calculation": ["G₀W₀@r²SCAN quasiparticle energies with their ground state, 3 runs (16 atoms): from 26 s (2 k-points, 948 bands, 100 eV screening cutoff) to 84 s (8 k-points, 948 bands, 100 eV screening cutoff) on 4 vCPUs (AMD EPYC), summing to 2.8 min.", "G₀W₀@r²SCAN quasiparticle energies with their ground state, 2 runs (16 atoms): 20 s (2 k-points, 1,918 bands, 165 eV screening cutoff) and 60 s (16 k-points, 948 bands, 100 eV screening cutoff) on 16 vCPUs (AMD EPYC).", "G₀W₀@r²SCAN quasiparticle energies with their ground state (16 atoms, 2 k-points, 3,685 bands, 260 eV screening cutoff): 76 s on 60 vCPUs (AMD EPYC).", "r²SCAN single point with band energies (16 atoms, 36 k-points, bands at 2 k-points): 25 s on 4 vCPUs (AMD EPYC).", "r²SCAN+SOC single point with band energies (16 atoms, 36 k-points, with a search for the band edges over many further k-points): 39 s on 16 vCPUs (AMD EPYC).", "Together these used 2.0 vCPU-hours."]}}